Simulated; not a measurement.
{"series": "A film of a polar (Pca2₁) fluorite-type crystal (111), 6 cation planes thick, at the polar bulk's lattice, between Pd(111) electrodes", "what_changes": "the film", "about": "These values are gathered from the members' own records, and the series may have further members that aren't given here. A pair of members is compared in the methods that have both. The methods disagree on it if two put it in opposite orders, each by more than any stated margin, and it's otherwise too close to tell if one is within that margin. Signs are counted likewise. A percentage is null where the mean size is within the margin. Agreement between methods doesn't show that they're right.", "quantities": [{"quantity": "the electron barrier at the top electrode, with the polarisation pointing towards it, with HSE06's band edges, in eV", "methods_and_checks": ["Each is a shorted, periodic stack at 0 K, relaxed in r²SCAN+rVV10 in VASP from one domain, with interfaces that the learned potential PET-MAD proposed. The other methods are single points on that structure. The electrodes are strained onto the film, by amounts and in cells that can differ between members. An alloy is one ordered arrangement. A stack with an electrode of pure Fe, Co or Ni has collinear spin, and any other has no spin, even if it's magnetic. A barrier is the distance from the Fermi level to the film's band edge, extrapolated to its outermost cations along the straight line of the electrostatic potential at its middle's atoms, whose slope is the field. In a polar (001) fluorite that line is fitted with a tail from each face, which falls to 31% a plane, so its field is the one that the middle would have without the faces' distortions. The values with HSE06's edges are r²SCAN+rVV10's, moved by HSE06's shift of the edge in the film's bulk, so for one bulk their changes are r²SCAN+rVV10's own. These ideal interfaces miss our marks against measured ones, which are rough, oxidised and full of defects. Our 52 barriers with HSE06's edges are a mean of 0.6 eV (28%) off, counting three that we couldn't calculate as wholly wrong, and their changes between electrodes 0.47 eV (94%), with 71% of signs right. In GaN the Fermi level always came out too near the valence band, by up to 1.2 eV. In our own tests, HSE06 in the whole stack differed from its edges alone by a mean of 0.15 eV, and by up to 0.7 (25%). An electrode twice as thick moved two stacks' barriers by up to 0.07 eV (3%), and Quantum ESPRESSO matched VASP's PBEsol barriers to a mean of 0.01 eV (under 1%). Faces of nearly the same energy can have very different barriers, and the search can miss a lower one. Between HfO₂, Hf₀.₅Zr₀.₅O₂ and ZrO₂ on one electrode, beyond the usual shift between those films, 30% of the barriers differed by over 0.25 eV (14% of their mean), and the worst by 2.5 eV, which can reverse the change on switching. So such a difference may come from the face that was found, and not from the film or electrode."], "members": [{"member": "HfO₂", "note": "Its cell has 45 Å², with an electrode strained by up to 3%.", "HSE06's edges on r²SCAN+rVV10's line-up": 2.9}, {"member": "Hf₀.₅Zr₀.₅O₂", "note": "Its cell has 45 Å², with an electrode strained by up to 2%.", "HSE06's edges on r²SCAN+rVV10's line-up": 2.6}, {"member": "ZrO₂", "note": "Its cell has 46 Å², with an electrode strained by up to 2%.", "HSE06's edges on r²SCAN+rVV10's line-up": 2.4}]}, {"quantity": "the electron barrier at the top electrode, with the polarisation pointing towards it, in eV", "methods_and_checks": ["Each is a shorted, periodic stack at 0 K, relaxed in r²SCAN+rVV10 in VASP from one domain, with interfaces that the learned potential PET-MAD proposed. The other methods are single points on that structure. The electrodes are strained onto the film, by amounts and in cells that can differ between members. An alloy is one ordered arrangement. A stack with an electrode of pure Fe, Co or Ni has collinear spin, and any other has no spin, even if it's magnetic. A barrier is the distance from the Fermi level to the film's band edge, extrapolated to its outermost cations along the straight line of the electrostatic potential at its middle's atoms, whose slope is the field. In a polar (001) fluorite that line is fitted with a tail from each face, which falls to 31% a plane, so its field is the one that the middle would have without the faces' distortions. These ideal interfaces miss our marks against measured ones, which are rough, oxidised and full of defects. Our 52 barriers with HSE06's edges are a mean of 0.6 eV (28%) off, counting three that we couldn't calculate as wholly wrong, and their changes between electrodes 0.47 eV (94%), with 71% of signs right. In GaN the Fermi level always came out too near the valence band, by up to 1.2 eV. In our own tests, HSE06 in the whole stack differed from its edges alone by a mean of 0.15 eV, and by up to 0.7 (25%). An electrode twice as thick moved two stacks' barriers by up to 0.07 eV (3%), and Quantum ESPRESSO matched VASP's PBEsol barriers to a mean of 0.01 eV (under 1%). Faces of nearly the same energy can have very different barriers, and the search can miss a lower one. Between HfO₂, Hf₀.₅Zr₀.₅O₂ and ZrO₂ on one electrode, beyond the usual shift between those films, 30% of the barriers differed by over 0.25 eV (14% of their mean), and the worst by 2.5 eV, which can reverse the change on switching. So such a difference may come from the face that was found, and not from the film or electrode."], "members": [{"member": "HfO₂", "note": "Its cell has 45 Å², with an electrode strained by up to 3%.", "r²SCAN+rVV10": 2.48, "PBEsol": 2.19, "LDA": 2.11, "RPBE": 2.31, "TASK": 3.03}, {"member": "Hf₀.₅Zr₀.₅O₂", "note": "Its cell has 45 Å², with an electrode strained by up to 2%.", "r²SCAN+rVV10": 2.18, "PBEsol": 1.92, "LDA": 1.87, "RPBE": 1.97, "TASK": 2.59}, {"member": "ZrO₂", "note": "Its cell has 46 Å², with an electrode strained by up to 2%.", "r²SCAN+rVV10": 2.0, "PBEsol": 1.74, "LDA": 1.71, "RPBE": 1.78, "TASK": 2.37}], "agreement": {"margin": 0.05, "all methods": {"on_each_member's_sign": {"agree": 3, "disagree": 0}, "on_each_pair's_order": {"agree": 3, "disagree": 0}}, "PBEsol against r²SCAN+rVV10": {"on_each_member's_sign": {"agree": 3, "disagree": 0}, "on_each_pair's_order": {"agree": 3, "disagree": 0}, "mean_difference": -0.27, "mean_absolute_difference_as_percent_of_the_mean_size": 12.2, "mean_absolute_difference_in_changes_between_members_as_percent_of_their_mean_size": 6.3}, "LDA against r²SCAN+rVV10": {"on_each_member's_sign": {"agree": 3, "disagree": 0}, "on_each_pair's_order": {"agree": 3, "disagree": 0}, "mean_difference": -0.323, "mean_absolute_difference_as_percent_of_the_mean_size": 14.6, "mean_absolute_difference_in_changes_between_members_as_percent_of_their_mean_size": 16.7}, "RPBE against r²SCAN+rVV10": {"on_each_member's_sign": {"agree": 3, "disagree": 0}, "on_each_pair's_order": {"agree": 3, "disagree": 0}, "mean_difference": -0.2, "mean_absolute_difference_as_percent_of_the_mean_size": 9.0, "mean_absolute_difference_in_changes_between_members_as_percent_of_their_mean_size": 10.4}, "TASK against r²SCAN+rVV10": {"on_each_member's_sign": {"agree": 3, "disagree": 0}, "on_each_pair's_order": {"agree": 3, "disagree": 0}, "mean_difference": 0.443, "mean_absolute_difference_as_percent_of_the_mean_size": 20.0, "mean_absolute_difference_in_changes_between_members_as_percent_of_their_mean_size": 37.5}}}, {"quantity": "the electron barrier at the top electrode, with the polarisation pointing away from it, with HSE06's band edges, in eV", "methods_and_checks": ["Each is a shorted, periodic stack at 0 K, relaxed in r²SCAN+rVV10 in VASP from one domain, with interfaces that the learned potential PET-MAD proposed. The other methods are single points on that structure. The electrodes are strained onto the film, by amounts and in cells that can differ between members. An alloy is one ordered arrangement. A stack with an electrode of pure Fe, Co or Ni has collinear spin, and any other has no spin, even if it's magnetic. A barrier is the distance from the Fermi level to the film's band edge, extrapolated to its outermost cations along the straight line of the electrostatic potential at its middle's atoms, whose slope is the field. In a polar (001) fluorite that line is fitted with a tail from each face, which falls to 31% a plane, so its field is the one that the middle would have without the faces' distortions. The values with HSE06's edges are r²SCAN+rVV10's, moved by HSE06's shift of the edge in the film's bulk, so for one bulk their changes are r²SCAN+rVV10's own. These ideal interfaces miss our marks against measured ones, which are rough, oxidised and full of defects. Our 52 barriers with HSE06's edges are a mean of 0.6 eV (28%) off, counting three that we couldn't calculate as wholly wrong, and their changes between electrodes 0.47 eV (94%), with 71% of signs right. In GaN the Fermi level always came out too near the valence band, by up to 1.2 eV. In our own tests, HSE06 in the whole stack differed from its edges alone by a mean of 0.15 eV, and by up to 0.7 (25%). An electrode twice as thick moved two stacks' barriers by up to 0.07 eV (3%), and Quantum ESPRESSO matched VASP's PBEsol barriers to a mean of 0.01 eV (under 1%). Faces of nearly the same energy can have very different barriers, and the search can miss a lower one. Between HfO₂, Hf₀.₅Zr₀.₅O₂ and ZrO₂ on one electrode, beyond the usual shift between those films, 30% of the barriers differed by over 0.25 eV (14% of their mean), and the worst by 2.5 eV, which can reverse the change on switching. So such a difference may come from the face that was found, and not from the film or electrode."], "members": [{"member": "HfO₂", "note": "Its cell has 45 Å², with an electrode strained by up to 3%.", "HSE06's edges on r²SCAN+rVV10's line-up": 3.07}, {"member": "Hf₀.₅Zr₀.₅O₂", "note": "Its cell has 45 Å², with an electrode strained by up to 2%.", "HSE06's edges on r²SCAN+rVV10's line-up": 2.78}, {"member": "ZrO₂", "note": "Its cell has 46 Å², with an electrode strained by up to 2%.", "HSE06's edges on r²SCAN+rVV10's line-up": 2.56}]}, {"quantity": "the electron barrier at the top electrode, with the polarisation pointing away from it, in eV", "methods_and_checks": ["Each is a shorted, periodic stack at 0 K, relaxed in r²SCAN+rVV10 in VASP from one domain, with interfaces that the learned potential PET-MAD proposed. The other methods are single points on that structure. The electrodes are strained onto the film, by amounts and in cells that can differ between members. An alloy is one ordered arrangement. A stack with an electrode of pure Fe, Co or Ni has collinear spin, and any other has no spin, even if it's magnetic. A barrier is the distance from the Fermi level to the film's band edge, extrapolated to its outermost cations along the straight line of the electrostatic potential at its middle's atoms, whose slope is the field. In a polar (001) fluorite that line is fitted with a tail from each face, which falls to 31% a plane, so its field is the one that the middle would have without the faces' distortions. These ideal interfaces miss our marks against measured ones, which are rough, oxidised and full of defects. Our 52 barriers with HSE06's edges are a mean of 0.6 eV (28%) off, counting three that we couldn't calculate as wholly wrong, and their changes between electrodes 0.47 eV (94%), with 71% of signs right. In GaN the Fermi level always came out too near the valence band, by up to 1.2 eV. In our own tests, HSE06 in the whole stack differed from its edges alone by a mean of 0.15 eV, and by up to 0.7 (25%). An electrode twice as thick moved two stacks' barriers by up to 0.07 eV (3%), and Quantum ESPRESSO matched VASP's PBEsol barriers to a mean of 0.01 eV (under 1%). Faces of nearly the same energy can have very different barriers, and the search can miss a lower one. Between HfO₂, Hf₀.₅Zr₀.₅O₂ and ZrO₂ on one electrode, beyond the usual shift between those films, 30% of the barriers differed by over 0.25 eV (14% of their mean), and the worst by 2.5 eV, which can reverse the change on switching. So such a difference may come from the face that was found, and not from the film or electrode."], "members": [{"member": "HfO₂", "note": "Its cell has 45 Å², with an electrode strained by up to 3%.", "r²SCAN+rVV10": 2.65, "PBEsol": 2.35, "LDA": 2.28, "RPBE": 2.47, "TASK": 3.21}, {"member": "Hf₀.₅Zr₀.₅O₂", "note": "Its cell has 45 Å², with an electrode strained by up to 2%.", "r²SCAN+rVV10": 2.35, "PBEsol": 2.08, "LDA": 2.03, "RPBE": 2.13, "TASK": 2.77}, {"member": "ZrO₂", "note": "Its cell has 46 Å², with an electrode strained by up to 2%.", "r²SCAN+rVV10": 2.15, "PBEsol": 1.89, "LDA": 1.86, "RPBE": 1.93, "TASK": 2.54}], "agreement": {"margin": 0.05, "all methods": {"on_each_member's_sign": {"agree": 3, "disagree": 0}, "on_each_pair's_order": {"agree": 3, "disagree": 0}}, "PBEsol against r²SCAN+rVV10": {"on_each_member's_sign": {"agree": 3, "disagree": 0}, "on_each_pair's_order": {"agree": 3, "disagree": 0}, "mean_difference": -0.277, "mean_absolute_difference_as_percent_of_the_mean_size": 11.6, "mean_absolute_difference_in_changes_between_members_as_percent_of_their_mean_size": 8.0}, "LDA against r²SCAN+rVV10": {"on_each_member's_sign": {"agree": 3, "disagree": 0}, "on_each_pair's_order": {"agree": 3, "disagree": 0}, "mean_difference": -0.327, "mean_absolute_difference_as_percent_of_the_mean_size": 13.7, "mean_absolute_difference_in_changes_between_members_as_percent_of_their_mean_size": 16.0}, "RPBE against r²SCAN+rVV10": {"on_each_member's_sign": {"agree": 3, "disagree": 0}, "on_each_pair's_order": {"agree": 3, "disagree": 0}, "mean_difference": -0.207, "mean_absolute_difference_as_percent_of_the_mean_size": 8.7, "mean_absolute_difference_in_changes_between_members_as_percent_of_their_mean_size": 8.0}, "TASK against r²SCAN+rVV10": {"on_each_member's_sign": {"agree": 3, "disagree": 0}, "on_each_pair's_order": {"agree": 3, "disagree": 0}, "mean_difference": 0.457, "mean_absolute_difference_as_percent_of_the_mean_size": 19.2, "mean_absolute_difference_in_changes_between_members_as_percent_of_their_mean_size": 34.0}}}, {"quantity": "the upward polarisation in the film's middle, as a share of the bulk's at the same strain, after relaxing from the upward state", "methods_and_checks": ["Each is a shorted, periodic stack at 0 K, relaxed in r²SCAN+rVV10 in VASP from one domain, with interfaces that the learned potential PET-MAD proposed. The other methods are single points on that structure. The electrodes are strained onto the film, by amounts and in cells that can differ between members. An alloy is one ordered arrangement. A stack with an electrode of pure Fe, Co or Ni has collinear spin, and any other has no spin, even if it's magnetic. The barriers' changes on switching also miss our mark. Eight are a mean of 0.7 eV (130%) from measured ones, which is worse than guessing no change. SrRuO₃'s screening length on BaTiO₃ is 2.1 and 3.4 times two measured ones. An electrode twice as thick moved two stacks' changes by 0.05 eV (14 and 10%). Faces of nearly the same energy can have very different barriers, and the search can miss a lower one. Between HfO₂, Hf₀.₅Zr₀.₅O₂ and ZrO₂ on one electrode, beyond the usual shift between those films, 30% of the barriers differed by over 0.25 eV (14% of their mean), and the worst by 2.5 eV, which can reverse the change on switching. So such a difference may come from the face that was found, and not from the film or electrode."], "members": [{"member": "HfO₂", "note": "Its cell has 45 Å², with an electrode strained by up to 3%.", "r²SCAN+rVV10": 0.94}, {"member": "Hf₀.₅Zr₀.₅O₂", "note": "Its cell has 45 Å², with an electrode strained by up to 2%.", "r²SCAN+rVV10": 0.94}, {"member": "ZrO₂", "note": "Its cell has 46 Å², with an electrode strained by up to 2%.", "r²SCAN+rVV10": 0.95}]}, {"quantity": "the top electrode's electron barrier with the polarisation pointing away from it, less that with it pointing towards it, in eV", "methods_and_checks": ["Each is a shorted, periodic stack at 0 K, relaxed in r²SCAN+rVV10 in VASP from one domain, with interfaces that the learned potential PET-MAD proposed. The other methods are single points on that structure. The electrodes are strained onto the film, by amounts and in cells that can differ between members. An alloy is one ordered arrangement. A stack with an electrode of pure Fe, Co or Ni has collinear spin, and any other has no spin, even if it's magnetic. A barrier is the distance from the Fermi level to the film's band edge, extrapolated to its outermost cations along the straight line of the electrostatic potential at its middle's atoms, whose slope is the field. In a polar (001) fluorite that line is fitted with a tail from each face, which falls to 31% a plane, so its field is the one that the middle would have without the faces' distortions. A cubic electrode on a perovskite starts from one registry in both polarities, and otherwise each polarity has its own lowest interfaces. A change in their bonding can outweigh the imperfect screening, and reverse the sign. The barriers' changes on switching also miss our mark. Eight are a mean of 0.7 eV (130%) from measured ones, which is worse than guessing no change. SrRuO₃'s screening length on BaTiO₃ is 2.1 and 3.4 times two measured ones. An electrode twice as thick moved two stacks' changes by 0.05 eV (14 and 10%). Faces of nearly the same energy can have very different barriers, and the search can miss a lower one. Between HfO₂, Hf₀.₅Zr₀.₅O₂ and ZrO₂ on one electrode, beyond the usual shift between those films, 30% of the barriers differed by over 0.25 eV (14% of their mean), and the worst by 2.5 eV, which can reverse the change on switching. So such a difference may come from the face that was found, and not from the film or electrode."], "members": [{"member": "HfO₂", "note": "Its cell has 45 Å², with an electrode strained by up to 3%.", "r²SCAN+rVV10": 0.17, "PBEsol": 0.16, "LDA": 0.17, "RPBE": 0.16, "TASK": 0.18}, {"member": "Hf₀.₅Zr₀.₅O₂", "note": "Its cell has 45 Å², with an electrode strained by up to 2%.", "r²SCAN+rVV10": 0.17, "PBEsol": 0.16, "LDA": 0.16, "RPBE": 0.16, "TASK": 0.18}, {"member": "ZrO₂", "note": "Its cell has 46 Å², with an electrode strained by up to 2%.", "r²SCAN+rVV10": 0.15, "PBEsol": 0.15, "LDA": 0.15, "RPBE": 0.15, "TASK": 0.16}], "agreement": {"margin": 0.05, "all methods": {"on_each_member's_sign": {"agree": 3, "disagree": 0}, "on_each_pair's_order": {"agree": 0, "disagree": 0, "too_close_to_tell": 3}}, "PBEsol against r²SCAN+rVV10": {"on_each_member's_sign": {"agree": 3, "disagree": 0}, "on_each_pair's_order": {"agree": 0, "disagree": 0, "too_close_to_tell": 3}, "mean_difference": -0.00667, "mean_absolute_difference_as_percent_of_the_mean_size": 4.1, "mean_absolute_difference_in_changes_between_members_as_percent_of_their_mean_size": null}, "LDA against r²SCAN+rVV10": {"on_each_member's_sign": {"agree": 3, "disagree": 0}, "on_each_pair's_order": {"agree": 0, "disagree": 0, "too_close_to_tell": 3}, "mean_difference": -0.00333, "mean_absolute_difference_as_percent_of_the_mean_size": 2.0, "mean_absolute_difference_in_changes_between_members_as_percent_of_their_mean_size": null}, "RPBE against r²SCAN+rVV10": {"on_each_member's_sign": {"agree": 3, "disagree": 0}, "on_each_pair's_order": {"agree": 0, "disagree": 0, "too_close_to_tell": 3}, "mean_difference": -0.00667, "mean_absolute_difference_as_percent_of_the_mean_size": 4.1, "mean_absolute_difference_in_changes_between_members_as_percent_of_their_mean_size": null}, "TASK against r²SCAN+rVV10": {"on_each_member's_sign": {"agree": 3, "disagree": 0}, "on_each_pair's_order": {"agree": 0, "disagree": 0, "too_close_to_tell": 3}, "mean_difference": 0.01, "mean_absolute_difference_as_percent_of_the_mean_size": 6.1, "mean_absolute_difference_in_changes_between_members_as_percent_of_their_mean_size": null}}}, {"quantity": "the top electrode's effective screening length, in Å", "methods_and_checks": ["Each is a shorted, periodic stack at 0 K, relaxed in r²SCAN+rVV10 in VASP from one domain, with interfaces that the learned potential PET-MAD proposed. The other methods are single points on that structure. The electrodes are strained onto the film, by amounts and in cells that can differ between members. An alloy is one ordered arrangement. A stack with an electrode of pure Fe, Co or Ni has collinear spin, and any other has no spin, even if it's magnetic. A barrier is the distance from the Fermi level to the film's band edge, extrapolated to its outermost cations along the straight line of the electrostatic potential at its middle's atoms, whose slope is the field. In a polar (001) fluorite that line is fitted with a tail from each face, which falls to 31% a plane, so its field is the one that the middle would have without the faces' distortions. The effective screening length is ε₀ times the barrier's change on switching, over the displacement field's. A cubic electrode on a perovskite starts from one registry in both polarities, and otherwise each polarity has its own lowest interfaces. A change in their bonding can outweigh the imperfect screening, and reverse the sign. The barriers' changes on switching also miss our mark. Eight are a mean of 0.7 eV (130%) from measured ones, which is worse than guessing no change. SrRuO₃'s screening length on BaTiO₃ is 2.1 and 3.4 times two measured ones. An electrode twice as thick moved two stacks' changes by 0.05 eV (14 and 10%). Faces of nearly the same energy can have very different barriers, and the search can miss a lower one. Between HfO₂, Hf₀.₅Zr₀.₅O₂ and ZrO₂ on one electrode, beyond the usual shift between those films, 30% of the barriers differed by over 0.25 eV (14% of their mean), and the worst by 2.5 eV, which can reverse the change on switching. So such a difference may come from the face that was found, and not from the film or electrode."], "members": [{"member": "HfO₂", "note": "Its cell has 45 Å², with an electrode strained by up to 3%.", "r²SCAN+rVV10": 0.025}, {"member": "Hf₀.₅Zr₀.₅O₂", "note": "Its cell has 45 Å², with an electrode strained by up to 2%.", "r²SCAN+rVV10": 0.026}, {"member": "ZrO₂", "note": "Its cell has 46 Å², with an electrode strained by up to 2%.", "r²SCAN+rVV10": 0.023}]}, {"quantity": "the field along the polarisation, in MV/cm", "methods_and_checks": ["Each is a shorted, periodic stack at 0 K, relaxed in r²SCAN+rVV10 in VASP from one domain, with interfaces that the learned potential PET-MAD proposed. The other methods are single points on that structure. The electrodes are strained onto the film, by amounts and in cells that can differ between members. An alloy is one ordered arrangement. A stack with an electrode of pure Fe, Co or Ni has collinear spin, and any other has no spin, even if it's magnetic. A barrier is the distance from the Fermi level to the film's band edge, extrapolated to its outermost cations along the straight line of the electrostatic potential at its middle's atoms, whose slope is the field. In a polar (001) fluorite that line is fitted with a tail from each face, which falls to 31% a plane, so its field is the one that the middle would have without the faces' distortions. A cubic electrode on a perovskite starts from one registry in both polarities, and otherwise each polarity has its own lowest interfaces. A change in their bonding can outweigh the imperfect screening, and reverse the sign. The barriers' changes on switching also miss our mark. Eight are a mean of 0.7 eV (130%) from measured ones, which is worse than guessing no change. SrRuO₃'s screening length on BaTiO₃ is 2.1 and 3.4 times two measured ones. An electrode twice as thick moved two stacks' changes by 0.05 eV (14 and 10%). Faces of nearly the same energy can have very different barriers, and the search can miss a lower one. Between HfO₂, Hf₀.₅Zr₀.₅O₂ and ZrO₂ on one electrode, beyond the usual shift between those films, 30% of the barriers differed by over 0.25 eV (14% of their mean), and the worst by 2.5 eV, which can reverse the change on switching. So such a difference may come from the face that was found, and not from the film or electrode."], "members": [{"member": "HfO₂", "note": "Its cell has 45 Å², with an electrode strained by up to 3%.", "r²SCAN+rVV10": -1.15, "PBEsol": -1.1, "LDA": -1.13, "RPBE": -1.11, "TASK": -1.23}, {"member": "Hf₀.₅Zr₀.₅O₂", "note": "Its cell has 45 Å², with an electrode strained by up to 2%.", "r²SCAN+rVV10": -1.17, "PBEsol": -1.07, "LDA": -1.11, "RPBE": -1.08, "TASK": -1.25}, {"member": "ZrO₂", "note": "Its cell has 46 Å², with an electrode strained by up to 2%.", "r²SCAN+rVV10": -1.03, "PBEsol": -1.01, "LDA": -1.03, "RPBE": -0.99, "TASK": -1.1}], "agreement": {"margin": 0.3, "all methods": {"on_each_member's_sign": {"agree": 3, "disagree": 0}, "on_each_pair's_order": {"agree": 0, "disagree": 0, "too_close_to_tell": 3}}, "PBEsol against r²SCAN+rVV10": {"on_each_member's_sign": {"agree": 3, "disagree": 0}, "on_each_pair's_order": {"agree": 0, "disagree": 0, "too_close_to_tell": 3}, "mean_difference": 0.0567, "mean_absolute_difference_as_percent_of_the_mean_size": 5.1, "mean_absolute_difference_in_changes_between_members_as_percent_of_their_mean_size": null}, "LDA against r²SCAN+rVV10": {"on_each_member's_sign": {"agree": 3, "disagree": 0}, "on_each_pair's_order": {"agree": 0, "disagree": 0, "too_close_to_tell": 3}, "mean_difference": 0.0267, "mean_absolute_difference_as_percent_of_the_mean_size": 2.4, "mean_absolute_difference_in_changes_between_members_as_percent_of_their_mean_size": null}, "RPBE against r²SCAN+rVV10": {"on_each_member's_sign": {"agree": 3, "disagree": 0}, "on_each_pair's_order": {"agree": 0, "disagree": 0, "too_close_to_tell": 3}, "mean_difference": 0.0567, "mean_absolute_difference_as_percent_of_the_mean_size": 5.1, "mean_absolute_difference_in_changes_between_members_as_percent_of_their_mean_size": null}, "TASK against r²SCAN+rVV10": {"on_each_member's_sign": {"agree": 3, "disagree": 0}, "on_each_pair's_order": {"agree": 0, "disagree": 0, "too_close_to_tell": 3}, "mean_difference": -0.0767, "mean_absolute_difference_as_percent_of_the_mean_size": 6.9, "mean_absolute_difference_in_changes_between_members_as_percent_of_their_mean_size": null}}}]}